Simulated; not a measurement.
{"formula": "V3TeI4Br3", "space_group": "P1", "property": "refractive index and optical absorption", "method": {"name": "r²SCAN+U+rVV10 by independent particles, moved to HSE06's gap, without excitons, local fields, phonons or spin–orbit coupling", "program": "dft", "known_error": "We have no test on magnets, and in our tests on 54 other crystals with direct gaps over 1.2 eV, it missed the refractive index measured below the gap by 3% on average."}, "notes": ["Spin–orbit coupling, which is left out, narrows the band gap by an estimated 0.19 eV, and may move the onsets by as much.", "HSE06 can hold up moments and open a false gap in a compound that is really a metal, as many with one d electron or a mixed valence are.", "The onsets share the error of HSE06's gap. In our tests on 44 magnetic insulators of 3d metals, HSE06 missed the measured gap, mostly an edge of absorption, by 0.7 eV on average, and was usually too wide.", "Coordinates of k are in the reciprocal axes of the conventional cell.", "The remaining notes are on the crystal's structure and ground state.", "In our tests on five chlorides and bromides, the gap in r²SCAN with a U was up to 1.5 eV too narrow.", "With spin–orbit coupling a gap in r²SCAN+U+rVV10 is usually too narrow, so it needn't be nearer the real one than the gap without.", "r²SCAN+U+rVV10 can choose the wrong magnetic order, or give one to a crystal that really has none.", "With a U, an order of the d orbitals can distort a crystal far more than it really does."], "structure": {"cell": {"a": 6.509, "b": 7.669, "c": 7.81, "alpha": 60.71, "beta": 89.13, "gamma": 89.26}, "sites": [["V", "1a", 0, 0, 0], ["V", "1a", 0.0009, 0.5439, 0.002], ["V", "1a", 0.9942, 0.5251, 0.4858], ["Te", "1a", 0.7326, 0.6801, 0.1721], ["I", "1a", 0.2481, 0.3513, 0.831], ["I", "1a", 0.7605, 0.6908, 0.6619], ["I", "1a", 0.7652, 0.183, 0.6665], ["I", "1a", 0.7646, 0.1903, 0.1548], ["Br", "1a", 0.2129, 0.8434, 0.3134], ["Br", "1a", 0.2186, 0.3747, 0.3213], ["Br", "1a", 0.2322, 0.8477, 0.8431]], "relaxed_in": "r²SCAN+U+rVV10 (U = 1 eV on V)", "starting_structure": "a calculated one, made by putting other elements into a structure from the Materials Project or the Crystallography Open Database and relaxing it with the learned potential PET-OMat"}, "values": {"refractive_index_at_long_wavelengths": 2.54, "electronic_permittivity": 6.47, "refractive_index_at_589_nm": 2.71, "refractive_index_at_589_nm_by_polarisation": {"at 52° from a": 2.21, "at 49° from b": 2.7, "at 38° from c": 3.15}, "birefringence_at_long_wavelengths": 0.328, "birefringence_at_589_nm": 0.94, "abbe_number": null, "onset_of_direct_absorption_at_1_per_μm_eV": 1.58, "onset_above_band_gap_eV": 0.07, "onset_of_direct_absorption_at_10_per_μm_eV": 1.7, "direct_absorption_at_589_nm_per_μm": 12, "efficiency_of_an_ideal_solar_cell_0.5_μm_thick_by_direct_absorption_percent": 29.0}, "ground_state": {"method": "r²SCAN+U+rVV10", "program": "dft", "energy_above_hull_meV_per_atom": 141, "magnetic_order": "ferromagnetic"}, "notes_on_the_results": {"notes": ["Every transition is moved up by 0.93 eV, which makes the least direct gap 1.58 eV, as in HSE06. The band gap in HSE06 is 1.51 eV, and without a phonon or the flip of a spin nothing is absorbed between the two.", "The transition across r²SCAN+U+rVV10's least direct gap, at a point near k = (0.12, 0.38, 0.08), is weak: its Kane energy 2|p|²/m is 0.08 eV, as a mean over polarisations. The first transition at that point whose mean Kane energy is 1 eV or more lies 2.51 eV higher.", "Some polarisation reaches 1 per μm at 1.58 eV, and at 1.66 eV all of them do, a spread of 0.08 eV. The first polarisation lies at 44° from c and the last at 42° from b, 89° apart.", "Up to 9 eV, the mean ε₂, smoothed by 0.1 eV, has peaks of 3.6 at 2.2 eV, 6.0 at 3.9 eV and 5.4 at 5.1 eV.", "Light of 589 nm lies above the direct gap, so the index there is the real part of a complex one, which we haven't tested and which can change fast with the wavelength. The mean index doesn't rise from 656 nm to 486, where it is 2.81 and 2.52, so it has no Abbe number.", "Sunlight (AM1.5G) offers 28.6 mA/cm² above the band gap of 1.51 eV, of which a film 500 nm thick on a mirror, with no reflection at its front, absorbs 25.9 by direct transitions. With only the radiative loss of a perfect absorber with that gap, a film's efficiency would be 29.0%. That is as uncertain as the absorption near the edge.", "The shift exceeds the gap that it corrects, so the strength of the absorption near the edge is uncertain. Where that absorption is strong, the index is uncertain too, even at long wavelengths. In a magnet one shift for all transitions is crude, and those within an ion's own shell, which colour many such crystals, are missing. Local fields would lower the index and the absorption most for light polarised perpendicular to its layers. In our tests on four layered semiconductors, that index less the one within the layers was 0.2 to 0.6 too high, so a large birefringence may be half the real one, and a small one many times too small or of the wrong sign. If p, d or f levels of Te and I form a band edge, spin–orbit coupling mixes them, which can brighten a weak or forbidden transition, though not one that parity forbids, and can shrink the spread between polarisations.", "The remaining notes are on the crystal's structure and ground state.", "The crystal's relaxation began in space group P3m1 with 11 atoms in the primitive cell, and didn't keep that symmetry."]}, "run_times": {"this_property": ["HSE06 single point with band energies (11 atoms, 24 k-points, bands at 10 k-points, spin-polarised): 96 s on 16 vCPUs (AMD EPYC).", "r²SCAN+U+rVV10 single point with independent-particle optics (11 atoms, 150 k-points, 150 bands, k·p interpolation between the k-points, spin-polarised): 2.0 min on 16 vCPUs (AMD EPYC).", "r²SCAN+U+rVV10 single point with independent-particle optics (11 atoms, 150 k-points, 1 k-point for the optics, 33 empty bands, spin-polarised): 3.9 min on 16 vCPUs (AMD EPYC).", "Together these used 2.0 vCPU-hours."]}}